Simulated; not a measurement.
{"title": "S in place of Si, by its depth in H-covered Si(001)-2×1, strained by −1.5% in its plane", "sort": "surface segregation", "process": "epitaxy on Si from the vapour, or its doping, pretreatment or contamination", "equation": "S (deep) + Si (shallow) → S (shallow) + Si (deep)", "surface": "H-covered Si(001)-2×1, strained by −1.5% in its plane: rows of dimers, eight to a cell. Each dangling bond bears H.", "series": [{"series": "surface segregation, as the dopant changes (crystal: Si; face: (001)-2×1; cover: H; strain: strained by −1.5% in its plane)", "what_changes": "the dopant", "here": "S"}, {"series": "surface segregation, as the strain changes (dopant: S; crystal: Si; face: (001)-2×1; cover: H)", "what_changes": "the strain", "here": "strained by −1.5% in its plane"}, {"series": "surface segregation, as the cover changes (dopant: S; crystal: Si; face: (001)-2×1; strain: strained by −1.5% in its plane)", "what_changes": "the cover", "here": "H"}], "method": {"slab": "The slab has 14 atomic layers, and was built, before its strain, at the bulk's r²SCAN+rVV10 lattice constants. Its lowest two layers are held, as is the underside's ending of H. The top's reconstruction and cover were chosen, and weren't tested against others. The dopant was relaxed from the lattice's sites, and from those with four neighbours in the lattice also with one bond stretched. No other form, such as an interstitial, was searched for. For this record DFT relaxed all but the 64 held atoms of the slab's 272 (Si₂₂₃H₄₈S), in a periodic cell of 15.14 by 15.14 Å at 90° (2.29 nm²) that is 32.5 Å high.", "dft": "Plane-wave PAW DFT in our DFT code, with a cutoff of 510 eV (around which the plane waves fade out), the single k-point (0.25, 0.25), Gaussian smearing of 0.02 eV and a dipole correction. Each gas is one molecule in a box, at the same cutoff. Structures were converged on r²SCAN+rVV10's own forces, to 0.03 eV/Å unless a doubt says otherwise, by our optimiser, in which a learned potential only chooses the next point. Each energy is then a single point with a search for lower electronic states, magnetic ones included. The values in HSE06-D3(BJ), rev-vdW-DF2 and RPBE are such single points on r²SCAN+rVV10's structures, and not those methods' own minima or saddles. RPBE has no dispersion term, so can put a state that dispersion binds, as it does a large adsorbed molecule, far too high.", "search": "Each slab was relaxed by DFT from the built lattice, with no search for rebuilt forms, so a lower form may exist."}, "known_errors": ["This sort of step missed our check against measurements. Against 6 measured segregation enthalpies on Si(001) and Ge(001), r²SCAN+rVV10 was off by 0.29 eV on average (53% of their mean size), and too low in 4. On the same structures the error was 0.30 eV (53%) in HSE06-D3(BJ), 0.26 eV (47%) in rev-vdW-DF2, 0.28 eV (51%) in RPBE. Of 9 differences over 0.3 eV between those cases, r²SCAN+rVV10 had the right sign in 8, and was off by 0.39 eV (72%) on average. The references are all one laboratory's, from growth that may not have reached equilibrium, and no compound was checked.", "On our structures, mostly of non-metals, VASP's single points repeated 133 of r²SCAN+rVV10's barriers to 0.008 eV on average (1% of their mean size), and 159 reaction energies to 0.012 eV (1%). A finer k-mesh moved such values by under 0.01 eV on average (under 1%), and by 0.17 eV at most.", "Segregation energies can depend more on the k-mesh than that average, where the dopant gives a carrier. A dopant can also give its carrier to the surface's own states, and its energy then needn't have levelled off by the deep reference's layer.", "Energies are electronic ones, extrapolated to no smearing, with no zero-point, thermal or entropy terms and no spin–orbit coupling. They hold for this slab and coverage, and the slab's size wasn't varied for this case."], "doubts": ["Some of these results are doubtful; see the notes after them."], "values": [{"quantity": "segregation energy to the top atomic layer", "definition": "The neutral slab's energy with the S atom there, less that with it in the ninth atomic layer, so it's negative where the shallower site is favoured. There is one S atom to 229 Å² of the face, so neither state is the dilute bulk's. In a covered site the S atom starts bonded to that site's H.", "eV": {"r²SCAN+rVV10": -0.58, "HSE06-D3(BJ)": -0.88, "rev-vdW-DF2": -0.48, "RPBE": -0.46}, "agreement": "The slab's 3 methods with dispersion agree on the sign, and span 0.40 eV, or 69% of r²SCAN+rVV10's value. RPBE, without dispersion, has the same sign as r²SCAN+rVV10."}, {"quantity": "segregation energy to the second atomic layer", "definition": "As for the value before, at this site.", "eV": {"r²SCAN+rVV10": -0.17, "HSE06-D3(BJ)": -0.33, "rev-vdW-DF2": -0.12, "RPBE": -0.14}, "agreement": "The slab's 3 methods with dispersion agree on the sign, and span 0.21 eV, or 124% of r²SCAN+rVV10's value. RPBE, without dispersion, has the same sign as r²SCAN+rVV10."}, {"quantity": "segregation energy to the third atomic layer (between the dimer rows)", "definition": "As for the value before, at this site.", "eV": {"r²SCAN+rVV10": 0.16, "HSE06-D3(BJ)": -0.03, "rev-vdW-DF2": 0.17, "RPBE": 0.16}, "agreement": "The slab's 3 methods with dispersion lie on both sides of zero, and span 0.20 eV, or 125% of r²SCAN+rVV10's value. RPBE, without dispersion, has the same sign as r²SCAN+rVV10."}, {"quantity": "segregation energy to the third atomic layer (under a dimer row)", "definition": "As for the value before, at this site.", "eV": {"r²SCAN+rVV10": -0.47, "HSE06-D3(BJ)": -0.65, "rev-vdW-DF2": -0.4, "RPBE": -0.4}, "agreement": "The slab's 3 methods with dispersion agree on the sign, and span 0.25 eV, or 53% of r²SCAN+rVV10's value. RPBE, without dispersion, has the same sign as r²SCAN+rVV10."}, {"quantity": "segregation energy to the fourth atomic layer (between the dimer rows)", "definition": "As for the value before, at this site.", "eV": {"r²SCAN+rVV10": 0.08, "HSE06-D3(BJ)": 0.1, "rev-vdW-DF2": 0.05, "RPBE": 0.03}, "agreement": "The slab's 3 methods with dispersion agree on the sign, and span 0.05 eV."}, {"quantity": "segregation energy to the fourth atomic layer (under a dimer row)", "definition": "As for the value before, at this site.", "eV": {"r²SCAN+rVV10": 0.05, "HSE06-D3(BJ)": 0.02, "rev-vdW-DF2": 0.06, "RPBE": 0.07}, "agreement": "The slab's 3 methods with dispersion agree on the sign, and span 0.04 eV. RPBE, without dispersion, has the same sign as r²SCAN+rVV10."}, {"quantity": "segregation energy to the sixth atomic layer", "definition": "As for the value before, at this site.", "eV": {"r²SCAN+rVV10": 0.0, "HSE06-D3(BJ)": -0.01, "rev-vdW-DF2": 0.0, "RPBE": 0.0}, "agreement": "The slab's 3 methods with dispersion span 0.01 eV."}, {"quantity": "segregation energy to the top atomic layer, with that site's H gone to the gas as ½ H₂", "definition": "The energy of the slab with a bare S atom in its top layer and of half a H₂ molecule, less that of the wholly covered slab with the S atom in the ninth atomic layer.", "eV": {"r²SCAN+rVV10": -1.23, "HSE06-D3(BJ)": -1.34, "rev-vdW-DF2": -1.1, "RPBE": -1.22}, "agreement": "The slab's 3 methods with dispersion agree on the sign, and span 0.24 eV, or 20% of r²SCAN+rVV10's value. RPBE, without dispersion, has the same sign as r²SCAN+rVV10."}], "notes": ["HSE06-D3(BJ)'s values are less sure, since the program warned of the state “S in the second atomic layer” and the state “S in the top atomic layer, without that site's H” (dispersion reference change, gap may close)."], "states": {"about": "All of these are r²SCAN+rVV10's, unless a key names another method. An atom's number is its place in the cell, and a bonded neighbour is any atom within about 1.3 times the sum of the covalent radii, which at a saddle can be a mere contact. Bader's charges are left out where their basins were doubtful, and on a slab with covalent bonds between like atoms, where their signs can mislead. Löwdin's are on another scale, and are too positive by the electrons that their orbitals miss, as their mean shows. Atoms' moments are Hirshfeld's. A slab's gap and edges are those of the whole thin slab at its k-points, surface states and underside included, so they aren't the material's own. Those points omit Γ, so they can overstate even the slab's gap, and serve only to compare states. Where a molecule has no bound empty level, its LUMO is a state of its box. The dipole is the whole cell's, and is positive where its positive end is on top.", "each": [{"state": "S in the top atomic layer", "formula": "Si₂₂₃H₄₈S", "forms_relaxed_by_dft": 1, "bonded_neighbours_Å": {"S11": "H271 1.38, Si27 2.30, Si23 2.30"}, "loewdin_charges_e": {"S11": 0.07, "mean of all atoms": 0.04}, "gap_eV": {"r²SCAN+rVV10": 1.03, "HSE06-D3(BJ)": 1.4}, "band_edges_from_the_vacuum_eV": {"r²SCAN+rVV10": {"highest_filled": -4.82, "lowest_empty": -3.79}, "HSE06-D3(BJ)": {"highest_filled": -5.0, "lowest_empty": -3.6}}, "dipole_e_Å": 0.14, "positions_Å": "S11 7.42 7.57 24.68; Si23 7.65 5.68 23.39; Si27 7.65 9.46 23.39; H271 6.05 7.57 24.56"}, {"state": "S in the second atomic layer", "formula": "Si₂₂₃H₄₈S", "forms_relaxed_by_dft": 2, "bonded_neighbours_Å": {"S23": "Si39 2.28, Si11 2.30, Si7 2.30"}, "loewdin_charges_e": {"S23": -0.06, "mean of all atoms": 0.04}, "gap_eV": {"r²SCAN+rVV10": 0.34, "HSE06-D3(BJ)": 0.53}, "band_edges_from_the_vacuum_eV": {"r²SCAN+rVV10": {"highest_filled": -3.89, "lowest_empty": -3.55}, "HSE06-D3(BJ)": {"highest_filled": -3.89, "lowest_empty": -3.36}}, "dipole_e_Å": 0.45, "positions_Å": "Si7 8.53 3.77 24.79; Si11 8.52 7.58 24.78; S23 7.91 5.67 23.64; Si39 9.57 5.67 22.06"}, {"state": "S in the third atomic layer (between the dimer rows)", "formula": "Si₂₂₃H₄₈S", "forms_relaxed_by_dft": 2, "bonded_neighbours_Å": {"S38": "Si58 2.29, Si54 2.29, Si22 2.29"}, "loewdin_charges_e": {"S38": -0.06, "mean of all atoms": 0.04}, "gap_eV": {"r²SCAN+rVV10": 0.5, "HSE06-D3(BJ)": 0.76}, "band_edges_from_the_vacuum_eV": {"r²SCAN+rVV10": {"highest_filled": -4.33, "lowest_empty": -3.83}, "HSE06-D3(BJ)": {"highest_filled": -4.42, "lowest_empty": -3.66}}, "dipole_e_Å": 0.09, "positions_Å": "Si22 3.65 5.68 23.28; S38 5.49 5.68 21.91; Si54 5.61 3.74 20.69; Si58 5.61 7.61 20.69"}, {"state": "S in the third atomic layer (under a dimer row)", "formula": "Si₂₂₃H₄₈S", "forms_relaxed_by_dft": 2, "bonded_neighbours_Å": {"S39": "Si24 2.26, Si59 2.27, Si55 2.27"}, "loewdin_charges_e": {"S39": -0.08, "mean of all atoms": 0.04}, "gap_eV": {"r²SCAN+rVV10": 0.74, "HSE06-D3(BJ)": 1.05}, "band_edges_from_the_vacuum_eV": {"r²SCAN+rVV10": {"highest_filled": -4.65, "lowest_empty": -3.91}, "HSE06-D3(BJ)": {"highest_filled": -4.79, "lowest_empty": -3.74}}, "dipole_e_Å": -0.03, "positions_Å": "Si24 11.14 5.68 23.29; S39 9.43 5.68 21.82; Si55 9.49 3.79 20.56; Si59 9.49 7.57 20.56"}, {"state": "S in the fourth atomic layer (between the dimer rows)", "formula": "Si₂₂₃H₄₈S", "forms_relaxed_by_dft": 2, "bonded_neighbours_Å": {"S58": "Si42 2.44, Si38 2.44, Si74 2.49, Si75 2.49"}, "loewdin_charges_e": {"S58": -0.11, "mean of all atoms": 0.04}, "gap_eV": {"r²SCAN+rVV10": 0.34, "HSE06-D3(BJ)": 0.51}, "band_edges_from_the_vacuum_eV": {"r²SCAN+rVV10": {"highest_filled": -3.99, "lowest_empty": -3.65}, "HSE06-D3(BJ)": {"highest_filled": -3.97, "lowest_empty": -3.47}}, "dipole_e_Å": 0.34, "positions_Å": "Si38 5.68 5.63 22.35; Si42 5.68 9.51 22.34; S58 5.68 7.57 20.87; Si74 3.78 7.57 19.25; Si75 7.58 7.57 19.25"}, {"state": "S in the fourth atomic layer (under a dimer row)", "formula": "Si₂₂₃H₄₈S", "forms_relaxed_by_dft": 2, "bonded_neighbours_Å": {"S59": "Si43 2.36, Si39 2.37, Si76 2.45, Si75 2.46"}, "loewdin_charges_e": {"S59": -0.07, "mean of all atoms": 0.04}, "gap_eV": {"r²SCAN+rVV10": 0.25, "HSE06-D3(BJ)": 0.37}, "band_edges_from_the_vacuum_eV": {"r²SCAN+rVV10": {"highest_filled": -3.83, "lowest_empty": -3.58}, "HSE06-D3(BJ)": {"highest_filled": -3.77, "lowest_empty": -3.4}}, "dipole_e_Å": 0.44, "positions_Å": "Si39 9.47 5.63 22.00; Si43 9.46 9.51 21.99; S59 9.47 7.57 20.64; Si75 7.42 7.58 19.29; Si76 11.51 7.57 19.29"}, {"state": "S in the sixth atomic layer", "formula": "Si₂₂₃H₄₈S", "forms_relaxed_by_dft": 2, "bonded_neighbours_Å": {"S87": "Si102 2.37, Si71 2.40, Si75 2.41, Si103 2.58"}, "loewdin_charges_e": {"S87": -0.09, "mean of all atoms": 0.04}, "gap_eV": {"r²SCAN+rVV10": 0.28, "HSE06-D3(BJ)": 0.43}, "band_edges_from_the_vacuum_eV": {"r²SCAN+rVV10": {"highest_filled": -3.97, "lowest_empty": -3.69}, "HSE06-D3(BJ)": {"highest_filled": -3.92, "lowest_empty": -3.49}}, "dipole_e_Å": 0.3, "positions_Å": "Si71 7.48 3.74 19.42; Si75 7.47 7.62 19.43; S87 7.51 5.68 18.01; Si102 5.63 5.68 16.56; Si103 9.59 5.68 16.49"}, {"state": "S in the ninth atomic layer", "formula": "Si₂₂₃H₄₈S", "forms_relaxed_by_dft": 2, "bonded_neighbours_Å": {"S139": "Si122 2.40, Si151 2.41, Si155 2.42, Si123 2.52"}, "loewdin_charges_e": {"S139": -0.09, "mean of all atoms": 0.04}, "gap_eV": {"r²SCAN+rVV10": 0.3, "HSE06-D3(BJ)": 0.44}, "band_edges_from_the_vacuum_eV": {"r²SCAN+rVV10": {"highest_filled": -4.02, "lowest_empty": -3.72}, "HSE06-D3(BJ)": {"highest_filled": -3.96, "lowest_empty": -3.52}}, "dipole_e_Å": 0.18, "positions_Å": "Si122 5.64 7.58 15.25; Si123 9.58 7.56 15.36; S139 7.58 7.57 13.83; Si151 7.57 5.62 12.41; Si155 7.56 9.52 12.41"}, {"state": "S in the top atomic layer, without that site's H", "formula": "Si₂₂₃H₄₇S", "forms_relaxed_by_dft": 1, "bonded_neighbours_Å": {"S11": "Si23 2.30, Si12 2.31, Si27 2.32"}, "loewdin_charges_e": {"S11": -0.14, "mean of all atoms": 0.04}, "moments_muB": {"cell": 0.88}, "gap_eV": {"r²SCAN+rVV10": 0.04, "HSE06-D3(BJ)": 0.12}, "band_edges_from_the_vacuum_eV": {"HSE06-D3(BJ)": {"highest_filled": -3.47, "lowest_empty": -3.35}}, "dipole_e_Å": 0.6, "positions_Å": "S11 8.24 7.56 24.59; Si12 10.55 7.56 24.59; Si23 7.73 5.67 23.38; Si27 7.70 9.48 23.38"}, {"state": "H₂ in the gas", "formula": "H₂", "bonded_neighbours_Å": {"H1": "H2 0.74"}, "loewdin_charges_e": {"H1": 0.04, "mean of all atoms": 0.04}, "homo_lumo_gap_eV": {"r²SCAN+rVV10": 10.91, "HSE06-D3(BJ)": 11.48}}]}, "notes_on_the_results": {"doubts": ["As DFT relaxed the state “S in the top atomic layer”, S11–Si12 parted.", "The slab is bonded otherwise in the state “S in the top atomic layer” than in “S in the ninth atomic layer” (S11–Si12 parted), so the energy between them includes that rebuilding.", "The slab is bonded otherwise in the state “S in the third atomic layer (under a dimer row)” than in “S in the ninth atomic layer” (Si23–S39 parted), so the energy between them includes that rebuilding.", "In the state “S in the second atomic layer”, S23–Si38 has opened to 2.83 Å, so the dopant doesn't have all of that site's bonds."]}, "run_times": ["r²SCAN+rVV10 relaxation in our DFT code, with the learned potential PET-MAD choosing the steps, 16 runs (271 to 272 atoms): 116 to 1,768 s each on 16 vCPUs (AMD EPYC, Intel Xeon).", "r²SCAN+rVV10 single point in our DFT code, with a search for lower electronic states, 16 runs (271 to 272 atoms): 280 to 1,550 s each on 16 vCPUs (AMD EPYC, AMD EPYC 9755, Intel Xeon).", "r²SCAN+rVV10 relaxation of a molecule in our DFT code, with the learned potential PET-MAD choosing the steps (2 atoms): 15 s on 8 vCPUs (AMD EPYC).", "r²SCAN+rVV10 single point of a molecule in our DFT code, with a search for lower electronic states (2 atoms): 18 s on 8 vCPUs (AMD EPYC).", "rev-vdW-DF2 single point in our DFT code, with a search for lower electronic states, 9 runs (271 to 272 atoms): 142 to 381 s each on 16 vCPUs (AMD EPYC, Intel Xeon).", "RPBE single point in our DFT code, with a search for lower electronic states, 9 runs (271 to 272 atoms): 145 to 496 s each on 16 vCPUs (AMD EPYC, AMD EPYC 9755, Intel Xeon).", "a run of our DFT code that needed more memory, 8 runs (272 atoms): 396 to 1,046 s each on 16 vCPUs (AMD EPYC, AMD EPYC 9755, Intel Xeon, Intel Xeon 6975P-C).", "HSE06-D3(BJ) single point in our DFT code, with a search for lower electronic states, 8 runs (272 atoms): 34 to 38 s each on one H100.", "HSE06-D3(BJ) single point in our DFT code, with a search for lower electronic states (271 atoms): 1,196 s on 32 vCPUs (AMD EPYC 9755).", "rev-vdW-DF2 single point of a molecule in our DFT code, with a search for lower electronic states (2 atoms): 9 s on 8 vCPUs (AMD EPYC).", "RPBE single point of a molecule in our DFT code, with a search for lower electronic states (2 atoms): 6 s on 8 vCPUs (AMD EPYC).", "HSE06-D3(BJ) single point of a molecule in our DFT code, with a search for lower electronic states (2 atoms): 9 s on 8 vCPUs (AMD EPYC).", "ωB97M-V single point of a molecule in our DFT code, with a search for lower electronic states (2 atoms): 22 s on 8 vCPUs (AMD EPYC)."]}